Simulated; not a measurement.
{"formula": "MnRuIrSi", "space_group": "F-43m", "property": "plasma frequency and Fermi velocity", "method": {"name": "r²SCAN", "program": "The DFT code and BoltzTraP2 26.3.1", "known_error": "In our tests on 28 metals, its plasma frequencies missed the measured ones by 13% in the median and were mostly too high, most of all in the magnets Fe and FeSn, at 1.7 and 2.6 times the measured."}, "notes": ["BoltzTraP2 interpolated the bands from 299 irreducible k-points. The sums over the Fermi surface are at 300 K, without spin–orbit coupling, averaged over magnetic domains. The plasma frequency is Drude's, unscreened. All electrons are taken to have one mean free path λ, which isn't calculated. Correlations that make electrons heavier are left out.", "These are the figures of the magnetic order that is given, and can change much with that order.", "The remaining notes are on the crystal's structure and ground state.", "r²SCAN can give a metal moments that are too large, or that the real one lacks, and can choose the wrong order."], "caution": "The crystal's structure or ground state is in some doubt; see the notes after the results.", "values": {"plasma_frequency_eV": 3.13, "rms_fermi_velocity_1e5_m_per_s": 3.65, "resistivity_times_mean_free_path_1e-16_ohm_m2": 19.8}, "structure": {"cell": {"a": 5.933}, "sites": [["Mn", "4a", 0, 0, 0], ["Ru", "4c", 0.25, 0.25, 0.25], ["Ir", "4d", 0.75, 0.75, 0.75], ["Si", "4b", 0.5, 0.5, 0.5]], "relaxed_in": "r²SCAN", "starting_structure": "a calculated one from the Alexandria database"}, "ground_state": {"method": "r²SCAN", "program": "dft", "energy_above_hull_meV_per_atom": 10, "magnetic_order": "antiferromagnetic"}, "notes_on_the_results": {"notes": ["On their own k-mesh, these sums have 0.37 states per eV and atom at the Fermi level.", "The remaining notes are on the crystal's structure and ground state.", "In its magnetic order, a distortion strains the crystal by up to 0.2% and shifts atoms by up to 0.03 Å, which is averaged out in the structure that is given."]}, "run_times": {"this_property": ["r²SCAN single point with band energies, 5 runs (16 atoms, 1,024 k-points, spin-polarised): from 35 s (bands at 49 k-points) to 1.8 min (bands at 320 k-points) on 16 vCPUs (AMD EPYC), summing to 6.0 min.", "BoltzTraP2, band interpolation and Boltzmann transport, 3 runs (16 atoms, 18 bands): from 5 s (49 irreducible k-points) to 5 s (299 irreducible k-points) on 4 vCPUs (AMD EPYC), summing to 15 s.", "Together these used 96 vCPU-minutes."]}}